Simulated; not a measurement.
{"formula": "Cs2W3O9(TeO3)", "space_group": "P6_3", "property": "the electronic and static permittivities, Born charges and optical vibrations at Γ", "method": {"name": "the dielectric response, starting from the crystal as relaxed in r²SCAN", "program": "our DFT code", "run_in": "r²SCAN", "as_run": ["Our DFT code calculated the response to a field and the vibrations at Γ by perturbation theory in r²SCAN, for the relaxed crystal. The k-mesh may be coarse for the vibrations. It wasn't refined further, since a small error in their forces would change the static permittivity by under 4%."], "by_quantity": ["birefringence: r²SCAN, of the electrons alone, at long wavelengths; in size", "refractive index: r²SCAN, of the electrons alone, at long wavelengths"], "in_general": "Perturbation theory gives the electronic permittivity and, except in most magnets, the Born charges. Where it can't take the ground state's functional, another stands in. Harmonic vibrations give the ions' part. Against measurements, r²SCAN's electronic permittivity was typically 5% off (HSE06's 2%), at worst 31% high or 66% low, and the top frequency 3%. Across 120 crystals, r²SCAN's static permittivity was typically 4% off below 20, and 21% above. Our DFT code gives the electrons' response and force constants. A repeat uses VASP. Our own scripts take slopes where runs give only forces or Berry phases, impose symmetry and sum rules, find the modes, and apply Gonze and Lee's formulas."}, "notes": ["Our DFT code calculated the response to a field and the vibrations at Γ by perturbation theory in r²SCAN, for the relaxed crystal. The k-mesh may be coarse for the vibrations. It wasn't refined further, since a small error in their forces would change the static permittivity by under 4%."], "values": {"electronic_permittivity": 4.09, "static_permittivity": 21.3, "refractive_index": 2.023, "birefringence": 0.16, "lowest_optical_vibration_at_Γ_in_cm⁻¹": 27, "highest_vibration_at_Γ_without_the_longitudinal_shift_in_cm⁻¹": 972, "highest_vibration_at_Γ_with_the_longitudinal_shift_in_cm⁻¹": 972}, "structure": {"cell": {"a": 7.339, "c": 12.552}, "sites": [["Cs", "2b", "1/3", "2/3", 0], ["Cs", "2b", "1/3", "2/3", 0.3611], ["W", "6c", 0.147, 0.3382, 0.6664], ["Te", "2a", 0, 0, 0.431], ["O", "6c", 0.09, 0.5482, 0.6299], ["O", "6c", 0.1218, 0.2479, 0.1748], ["O", "6c", 0.1269, 0.8658, 0.5026], ["O", "6c", 0.1935, 0.3867, 0.8025]], "relaxed_in": "r²SCAN", "starting_structure": "a measured one from the Crystallography Open Database"}, "notes_on_the_results": {"notes": ["Electronic permittivity ε∞, with the ions held: 4.30 in the plane of a and b and 3.67 along c, with a mean of 4.09. Well below the gap and above the vibrations, the mean gives a refractive index of 2.023, and the birefringence is 0.160, with the lower index for a field along c.", "Born charges in e, as means over directions, with their range over an element's sites: Cs +1.42 to +1.49, W +7.44, Te +3.60, O −2.94 to −1.83.", "Static permittivity, with the ions free and the cell held: 26.9 in the plane of a and b and 10.1 along c, with a mean of 21.3. Of the 17.2 that the ions add to the mean, 3.27 comes from the vibration at 178 cm⁻¹ (kinetic energy 59% O and 37% W), 2.58 from that at 95 cm⁻¹ (45% W, 34% Te and 17% O) and 2.44 from that at 139 cm⁻¹ (51% W, 36% O and 12% Te). The lowest vibration that adds 0.1 or more is at 45 cm⁻¹ (87% Cs), and adds 0.86. The polar vibrations' mean frequency, weighted by what each adds and taken over inverse squares, is 108 cm⁻¹.", "Optical vibrations at Γ, without the longitudinal shift, run from 27 to 972 cm⁻¹, and number 105. The lowest one's kinetic energy is 47% Cs, 34% W and 13% O, and the highest one's 99% O. With the field that a long polar wave brings, the polar vibrations reach 971 cm⁻¹ at most, so the highest frequency is still the 972 of one that isn't polar."]}, "run_times": {"this_calculation": ["Our DFT code, r²SCAN DFPT Γ-point phonons, permittivity and Born charges with their ground state (36 atoms, 18 k-points, further k-points of its own for the field's response): 2.1 min on 16 vCPUs (AMD EPYC)."]}}